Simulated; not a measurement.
{"series": "The ions of RuClₙ(CO)4, in the gas", "what_changes": "the number of Cl ligands, n", "about": "These values are gathered from the members' own records, and the series may have further members that aren't given here. A pair of members is compared in the methods that have both. The methods disagree on it if two put it in opposite orders, each by more than any stated margin, and it's otherwise too close to tell if one is within that margin. Signs are counted likewise. A percentage is null where the mean size is within the margin. Agreement between methods doesn't show that they're right.", "quantities": [{"quantity": "the vertical ionisation energy, in eV", "methods_and_checks": ["Single points in PySCF, in a triple-zeta basis with diffuse functions (quadruple zeta for CCSD(T)), on ωB97X-D3(BJ) structures, with a shared spin–orbit shift and, unless the value is vertical, zero-point energy. A member may never have been made. The check that follows covers only the members that are marked as within it. On 24 measured vertical ionisation energies of transition metals' compounds (d⁰ and d¹⁰ halides and oxides, metallocenes and two carbonyls), ωB97M-V is off by a mean of 0.22 eV (2.3%), which passes the limit of 5% that was set beforehand, as do its trends."], "members": [{"member": "Ru(CO)4", "ωB97M-V": 8.12, "PBE0-D3(BJ)": 8.32, "r²SCAN-D4": 8.47, "B2GP-PLYP-D3(BJ)": 8.61, "CCSD(T)": 8.35}, {"member": "RuCl(CO)4", "ωB97M-V": 7.86, "PBE0-D3(BJ)": 7.98, "r²SCAN-D4": 8.0, "B2GP-PLYP-D3(BJ)": 8.0}, {"member": "RuCl2(CO)4", "ωB97M-V": 9.64, "PBE0-D3(BJ)": 9.43, "r²SCAN-D4": 9.3, "B2GP-PLYP-D3(BJ)": 9.48}], "agreement": {"margin": 0.05, "all methods": {"on_each_member's_sign": {"agree": 3, "disagree": 0}, "on_each_pair's_order": {"agree": 3, "disagree": 0}}, "PBE0-D3(BJ) against ωB97M-V": {"on_each_member's_sign": {"agree": 3, "disagree": 0}, "on_each_pair's_order": {"agree": 3, "disagree": 0}, "mean_difference": 0.0367, "mean_absolute_difference_as_percent_of_the_mean_size": 2.1, "mean_absolute_difference_in_changes_between_members_as_percent_of_their_mean_size": 23.0}, "r²SCAN-D4 against ωB97M-V": {"on_each_member's_sign": {"agree": 3, "disagree": 0}, "on_each_pair's_order": {"agree": 3, "disagree": 0}, "mean_difference": 0.05, "mean_absolute_difference_as_percent_of_the_mean_size": 3.2, "mean_absolute_difference_in_changes_between_members_as_percent_of_their_mean_size": 38.8}, "B2GP-PLYP-D3(BJ) against ωB97M-V": {"on_each_member's_sign": {"agree": 3, "disagree": 0}, "on_each_pair's_order": {"agree": 3, "disagree": 0}, "mean_difference": 0.157, "mean_absolute_difference_as_percent_of_the_mean_size": 3.1, "mean_absolute_difference_in_changes_between_members_as_percent_of_their_mean_size": 36.5}}}, {"quantity": "the adiabatic ionisation energy, in eV", "methods_and_checks": ["Single points in PySCF, in a triple-zeta basis with diffuse functions (quadruple zeta for CCSD(T)), on ωB97X-D3(BJ) structures, with a shared spin–orbit shift and, unless the value is vertical, zero-point energy. A member may never have been made. Each ion has the lowest form that any start reached. Other isomers weren't searched for, and may lie lower. The check that follows covers only the members that are marked as within it. On 23 measured adiabatic ionisation energies of transition metals' compounds (small oxides, carbonyls, Cp compounds and three monofluorides), ωB97M-V is off by a mean of 0.22 eV (2.9%), which passes the limit of 5% that was set beforehand, as do its trends."], "members": [{"member": "Ru(CO)4", "ωB97M-V": 7.14, "PBE0-D3(BJ)": 7.47, "r²SCAN-D4": 7.72, "B2GP-PLYP-D3(BJ)": 7.79, "CCSD(T)": 7.47}, {"member": "RuCl(CO)4", "ωB97M-V": 7.52, "PBE0-D3(BJ)": 7.65, "r²SCAN-D4": 7.75, "B2GP-PLYP-D3(BJ)": 7.67}, {"member": "RuCl2(CO)4", "ωB97M-V": 9.16, "PBE0-D3(BJ)": 9.09, "r²SCAN-D4": 9.12, "B2GP-PLYP-D3(BJ)": 9.25}], "agreement": {"margin": 0.05, "all methods": {"on_each_member's_sign": {"agree": 3, "disagree": 0}, "on_each_pair's_order": {"agree": 2, "disagree": 1}}, "PBE0-D3(BJ) against ωB97M-V": {"on_each_member's_sign": {"agree": 3, "disagree": 0}, "on_each_pair's_order": {"agree": 3, "disagree": 0}, "mean_difference": 0.13, "mean_absolute_difference_as_percent_of_the_mean_size": 2.2, "mean_absolute_difference_in_changes_between_members_as_percent_of_their_mean_size": 19.8}, "r²SCAN-D4 against ωB97M-V": {"on_each_member's_sign": {"agree": 3, "disagree": 0}, "on_each_pair's_order": {"agree": 2, "disagree": 0, "too_close_to_tell": 1}, "mean_difference": 0.257, "mean_absolute_difference_as_percent_of_the_mean_size": 3.6, "mean_absolute_difference_in_changes_between_members_as_percent_of_their_mean_size": 30.7}, "B2GP-PLYP-D3(BJ) against ωB97M-V": {"on_each_member's_sign": {"agree": 3, "disagree": 0}, "on_each_pair's_order": {"agree": 2, "disagree": 1}, "mean_difference": 0.297, "mean_absolute_difference_as_percent_of_the_mean_size": 3.7, "mean_absolute_difference_in_changes_between_members_as_percent_of_their_mean_size": 27.7}}}, {"quantity": "the adiabatic electron affinity, in eV", "methods_and_checks": ["Single points in PySCF, in a triple-zeta basis with diffuse functions (quadruple zeta for CCSD(T)), on ωB97X-D3(BJ) structures, with a shared spin–orbit shift and, unless the value is vertical, zero-point energy. A member may never have been made. Each ion has the lowest form that any start reached. Other isomers weren't searched for, and may lie lower. The check that follows covers only the members that are marked as within it. On 36 measured adiabatic electron affinities of transition metals' compounds (mostly oxides and carbonyls, with only two halides), ωB97M-V is off by a mean of 0.20 eV (9.8%), which passes the limit of 12% that was set beforehand, as do its trends."], "members": [{"member": "Ru(CO)4", "ωB97M-V": 1.7, "PBE0-D3(BJ)": 1.93, "r²SCAN-D4": 2.12, "B2GP-PLYP-D3(BJ)": 1.96, "CCSD(T)": 1.79}, {"member": "RuCl(CO)4", "ωB97M-V": 2.64, "PBE0-D3(BJ)": 2.76, "r²SCAN-D4": 2.89, "B2GP-PLYP-D3(BJ)": 3.04}, {"member": "RuCl2(CO)4", "note": "RuCl2(CO)4⁻ has 1 stretched or broken Ru–C bond (3.52 Å). Without the long bond, its pieces are C3Cl2O3Ru (Hirshfeld charge -0.93) and CO (Hirshfeld charge -0.07). So this value isn't comparable with an intact ion's. The methods disagree on the form of RuCl2(CO)4⁻: another is lower in r²SCAN-D4, by up to 0.19 eV.", "ωB97M-V": 1.68, "PBE0-D3(BJ)": 1.74, "r²SCAN-D4": 1.83, "B2GP-PLYP-D3(BJ)": 1.81}], "agreement": {"margin": 0.05, "all methods": {"on_each_member's_sign": {"agree": 3, "disagree": 0}, "on_each_pair's_order": {"agree": 2, "disagree": 0, "too_close_to_tell": 1}}, "PBE0-D3(BJ) against ωB97M-V": {"on_each_member's_sign": {"agree": 3, "disagree": 0}, "on_each_pair's_order": {"agree": 2, "disagree": 0, "too_close_to_tell": 1}, "mean_difference": 0.137, "mean_absolute_difference_as_percent_of_the_mean_size": 6.8, "mean_absolute_difference_in_changes_between_members_as_percent_of_their_mean_size": 17.7}, "r²SCAN-D4 against ωB97M-V": {"on_each_member's_sign": {"agree": 3, "disagree": 0}, "on_each_pair's_order": {"agree": 2, "disagree": 0, "too_close_to_tell": 1}, "mean_difference": 0.273, "mean_absolute_difference_as_percent_of_the_mean_size": 13.6, "mean_absolute_difference_in_changes_between_members_as_percent_of_their_mean_size": 28.1}, "B2GP-PLYP-D3(BJ) against ωB97M-V": {"on_each_member's_sign": {"agree": 3, "disagree": 0}, "on_each_pair's_order": {"agree": 2, "disagree": 0, "too_close_to_tell": 1}, "mean_difference": 0.263, "mean_absolute_difference_as_percent_of_the_mean_size": 13.1, "mean_absolute_difference_in_changes_between_members_as_percent_of_their_mean_size": 28.1}}}, {"quantity": "the peak of the total cross section for ionisation by electrons, in Å²", "methods_and_checks": ["The binary-encounter-Bethe (BEB) model, on PySCF's Hartree–Fock orbitals with its threshold moved to DFT's ionisation energy, or on G₀W₀'s levels from ωB97X-D3(BJ). Both have core potentials beyond Ne. On 1 measured peak cross section of a transition metal's compound, BEB on Hartree–Fock's levels is off by 0.30 Å² (2.0%), but that is too few to judge."], "members": [{"member": "Ru(CO)4", "BEB on Hartree–Fock's levels": 15.4, "BEB on G₀W₀'s levels": 18.2}, {"member": "RuCl(CO)4", "BEB on Hartree–Fock's levels": 17.4, "BEB on G₀W₀'s levels": 20.8}, {"member": "RuCl2(CO)4", "BEB on Hartree–Fock's levels": 20.3, "BEB on G₀W₀'s levels": 24.1}], "agreement": {"BEB on G₀W₀'s levels against BEB on Hartree–Fock's levels": {"on_each_member's_sign": {"agree": 3, "disagree": 0}, "on_each_pair's_order": {"agree": 3, "disagree": 0}, "mean_difference": 3.33, "mean_absolute_difference_as_percent_of_the_mean_size": 18.8, "mean_absolute_difference_in_changes_between_members_as_percent_of_their_mean_size": 20.4}}}, {"quantity": "the mean static electronic polarisability, in Å³", "methods_and_checks": ["ωB97M-V without its VV10 term, in PySCF, with all electrons in x2c-TZVPPall and diffuse functions. The polarisability is the electronic part alone, from the dipole in small static fields. The check that follows covers only the members that are marked as within it. On 16 measured polarisabilities (of hydrides, halides, three metallocenes and OsO4), ωB97M-V is off by a mean of 0.31 Å³ (3.6%), which passes the limit of 6% that was set beforehand, as do its trends."], "members": [{"member": "Ru(CO)4", "ωB97M-V": 15.3}, {"member": "RuCl(CO)4", "ωB97M-V": 16.5}, {"member": "RuCl2(CO)4", "ωB97M-V": 18.1}]}]}